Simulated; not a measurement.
{"formula": "Pd3Se2S", "space_group": "P4_2/mbc", "property": "spin–orbit splittings at the band edges", "method": {"name": "r²SCAN with spin–orbit coupling", "program": "dft", "known_error": "In our tests on 11 semiconductors with no atom heavier than tellurium, r²SCAN's split-off energies were typically 5% under the measured ones (in Carrier and Wei, arXiv:cond-mat/0403409), while its gaps are usually too narrow, and its spin splittings have had only one test against measurement (Sakano et al., arXiv:1205.3005)."}, "notes": ["The bands, and so the gap, were made self-consistent with spin–orbit coupling, with no atom moved.", "The crystal has an inversion, which with time reversal keeps every level twofold, so no band's spins are split.", "Coordinates of k are in the reciprocal axes of the conventional cell."], "caution": "The crystal's structure or ground state is in some doubt; see the notes after the results.", "structure": {"cell": {"a": 11.483, "c": 6.978}, "sites": [["Pd", "8g", 0.1087, 0.6087, 0.25], ["Pd", "8h", 0.0442, 0.1312, 0], ["Pd", "8h", 0.2223, 0.3605, 0], ["Se", "16i", 0.114, 0.8221, 0.2231], ["S", "8g", 0.4051, 0.9051, 0.25]], "relaxed_in": "r²SCAN", "starting_structure": "a calculated one from the Materials Project"}, "values": {"r²SCAN_gap_without_the_coupling_eV": 0.49, "r²SCAN_gap_with_the_coupling_eV": 0.48, "valence_top_at": "near k = (0.02, 0.02, 0.48)", "conduction_bottom_at": "near k = (0, 0, 0.35)", "valence_spin_splitting_meV": 0, "valence_spin_splitting_coefficient_α_eV_Å": 0, "conduction_spin_splitting_meV": 0, "conduction_spin_splitting_coefficient_α_eV_Å": 0}, "ground_state": {"method": "r²SCAN", "program": "dft", "energy_above_hull_meV_per_atom": 0, "magnetic_order": "none"}, "notes_on_the_results": {"notes": ["Without the coupling, neither edge is a threefold level that lies clear of the other bands, so no split-off energy is given.", "The remaining notes are on the crystal's structure and ground state.", "In r²SCAN, a gap as narrow as this crystal's is often half the real one, or less."]}, "run_times": {"this_property": ["r²SCAN+SOC single point with band energies (48 atoms, 16 k-points, with a search for the band edges over many further k-points): 3.9 min on 16 vCPUs (Intel Xeon)."]}}